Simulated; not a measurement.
{"property": "formation energy and charge levels of a defect in a 2D semiconductor or insulator", "host": "monolayer MoSSe (Janus 2H)", "formula": "MoSSe", "defect": "B on a site of Se", "symbol": "B_Se", "series": ["Atoms on a site of Se, in monolayer MoSSe, with what is put in changing", "Monolayers with B on the site of an anion, with the host changing"], "method": "Plane-wave PAW DFT in our DFT code, on a free-standing monolayer that repeats only in its plane, with no symmetry and no vibrations. r²SCAN+rVV10 made 67 rough relaxations in a cell of 48 sites at one k-point, from different sites, remade bonds, random moves and net spins, and from the lowest neutral shapes among 120 relaxations in a learned potential. The search had no starts from the learned potential PET-MAD. In 3,051 other cases its starts gave a neutral form over 0.1 eV (4% of a typical gap) below the other first starts' in 1.0%, and such a form of another defect in 2.4%. That test covered only neutral states. r²SCAN+rVV10 relaxed the lowest few at each charge in the main cell of 108 sites at Γ, and HSE06, which has no dispersion here, relaxed the lowest few of those, and each charge's shape at the next. r²SCAN+rVV10 also tried HSE06's lowest. rev-vdW-DF2 relaxed only r²SCAN+rVV10's lowest, or failing that HSE06's. Each of these three functionals has its own lattice, which is held. Forces were brought under 0.025 eV/Å. The charges from −2 to +2 were tried. The screened hybrid is a single point on HSE06's structure. It is r²SCAN with a share of exact exchange that follows the sheet's calculated screening, from 6% at short range to 100% at long range. Spin–orbit coupling is only in the values that name it, which are single points with any moment along the normal. Each listed charge's lowest state in the main cell was tested by our DFT code's search for lower electronic states. A charged cell is corrected to a lone defect by our own form of the dielectric-slab correction (after Komsa and others, Phys. Rev. X 4, 031044), with r²SCAN+rVV10's static polarisabilities and the far atoms' potentials.", "lab_check_and_known_error": "This kind missed its lab check for levels, sites and ionisation energies, and passed it for the type of doping. The levels were measured by tunnelling in Mo and W dichalcogenides on substrates, while these sheets are free, and are themselves uncertain by 0.1 to 0.35 eV. With spin–orbit shifts added, HSE06's one-electron levels missed 21 measured depths by 0.30 eV on average (14% of the gap, against a mark of 10%), mostly by being shallower, and ordered 87% of clearly different pairs rightly. Its charge transition levels missed 12 by 0.29 eV (15%), the screened hybrid's by 0.27 (14%), and both ordered only 55% rightly. HSE06 had the measured type of doping in 24 of 26 cases, and the site, shape or spin in 10 of 14, some of them measured on thicker crystals, and two hosts' ionisation energies missed by 3% on average. Before doubtful measurements were set aside those were 25 of 29, 10 of 15 and, for three hosts, 6%. No formation energy was checked against a measurement. In r²SCAN+rVV10, and mostly in Mo and W dichalcogenides, a cell about twice as large moved formation energies and levels by 0.02 eV on average (under 1% of the mean energy or gap), though a shallow carrier's can move by 0.2. In that functional VASP repeated 49 formation energies to 0.02 eV on average (0.7% of their mean size), and 99 levels to under 0.01 eV (0.3% of the gap). In 59 cases from across this kind, a search with three times the starts found an HSE06 state that was over 0.1 eV lower (4% of a typical gap) at 10 of 195 charges, by up to 0.85 eV, though at none in a Mo or W dichalcogenide.", "definitions": "A defect counts as named while its guests stay near their sites and no other atom leaves its own by most of a bond. Other defects of the same atoms, such as swaps, weren't searched in full. Charge transition levels are thermodynamic, between the lowest shapes and spins found at each charge, and include the weakly screened energy of charging a sheet in vacuum. Of the band gaps, only the screened hybrid's and G₀W₀'s have that energy too, so a level just beyond another method's edge (a negative depth) can be inside a free sheet's gap. The screened hybrid's depths can be a few tenths of an eV too large, as its gap is mostly wider than G₀W₀'s and lacks spin–orbit coupling. A substrate or a dielectric would narrow the gap, and make donors and acceptors shallower. A carrier spreads over the cell if its mean weight on the outer half of the atoms is over 60% of that on all. A charge that is only such a carrier isn't counted, and a method that doesn't hold a charge has no value for its levels. A defect that is positive at mid-gap acts as a donor, and one that is negative as an acceptor, while a neutral one may still be a deep trap. There two charges are given where a level lies within 0.1 eV, and a neutral defect's spread carrier counts as given up. The screening length is 2π times the in-plane polarisability. One-electron levels are Kohn–Sham eigenvalues above that method's valence band, aligned by the far atoms with no charge correction. They're among the ten bands on either side of the last filled one, less those that spread over the cell. Without spin or spin–orbit coupling each holds two electrons. HSE06's solid reservoirs have r²SCAN+rVV10's cells, which are scaled to its own minimum unless they hold layers, chains or molecules. In a limit that is rich in one of the host's elements, the monolayer sets the other's, and no further compound is considered. A method in which the monolayer is unstable against its elements has no such limits. Heights count from the bent sheet, and nearest atoms are in Å from the defect's middle, with z along the normal. Moments are Hirshfeld's. A small v is a vacancy.", "notes": ["B_Se(+1) has another spin within 0.05 eV in HSE06, so its spin is undecided.", "At the charge +2, r²SCAN+rVV10 didn't hold a further hole at the defect.", "In r²SCAN+rVV10 the level to the charge -2 lies well inside the conduction band, and isn't listed."], "host_values": {"vacuum": "Energies count from the mean of the two faces' vacuum levels. In HSE06 that of the S face, at positive z, lies 0.78 eV above the Se face's.", "lattice_constants_Å": {"HSE06": [3.215], "r²SCAN+rVV10": [3.237], "rev-vdW-DF2": [3.236]}, "bonds_in_HSE06_Å": {"Mo–S": [2.4], "Mo–Se": [2.5]}, "band_gap_eV": {"HSE06": 2.1, "screened hybrid": 2.59, "r²SCAN+rVV10": 1.67, "rev-vdW-DF2": 1.61, "r²SCAN+rVV10 with spin–orbit coupling": 1.6, "G₀W₀ from r²SCAN, on HSE06's structure": 2.33}, "valence_band_from_the_vacuum_eV": {"HSE06": -6.07, "screened hybrid": -6.33, "r²SCAN+rVV10": -5.88, "rev-vdW-DF2": -5.86, "r²SCAN+rVV10 with spin–orbit coupling": -5.82}, "static_screening_length_in_r²SCAN+rVV10_Å": 46.3, "formation_energy_eV_per_formula_unit": {"HSE06": -2.58, "r²SCAN+rVV10": -2.38, "rev-vdW-DF2": -2.23}}, "formation_energy_when_neutral_eV": {"from α-B and solid Se (P3_121)": {"HSE06": 3.45, "r²SCAN+rVV10": 3.4, "rev-vdW-DF2": 3.29}}, "charge_with_the_Fermi_level_at_mid_gap": {"HSE06": "-1", "screened hybrid": "-1", "r²SCAN+rVV10": "-1", "rev-vdW-DF2": "-1"}, "charges_stable_within_the_gap": {"HSE06": [0, -1], "screened hybrid": [1, 0, -1]}, "charge_transition_levels": [{"transition": "(+1/0)", "from_the_vacuum_eV": {"HSE06": -6.19, "screened hybrid": -6.16, "r²SCAN+rVV10": -6.11, "rev-vdW-DF2": -6.07, "r²SCAN+rVV10 with spin–orbit coupling": -6.09}, "above_the_valence_band_eV": {"HSE06": -0.12, "screened hybrid": 0.17, "r²SCAN+rVV10": -0.23, "rev-vdW-DF2": -0.21, "r²SCAN+rVV10 with spin–orbit coupling": -0.28}, "below_the_conduction_band_eV": {"HSE06": 2.23, "screened hybrid": 2.42, "r²SCAN+rVV10": 1.9, "rev-vdW-DF2": 1.82, "r²SCAN+rVV10 with spin–orbit coupling": 1.88}}, {"transition": "(0/-1)", "from_the_vacuum_eV": {"HSE06": -5.29, "screened hybrid": -5.26, "r²SCAN+rVV10": -5.24, "rev-vdW-DF2": -5.27, "r²SCAN+rVV10 with spin–orbit coupling": -5.23}, "above_the_valence_band_eV": {"HSE06": 0.78, "screened hybrid": 1.08, "r²SCAN+rVV10": 0.64, "rev-vdW-DF2": 0.59, "r²SCAN+rVV10 with spin–orbit coupling": 0.58}, "below_the_conduction_band_eV": {"HSE06": 1.33, "screened hybrid": 1.52, "r²SCAN+rVV10": 1.03, "rev-vdW-DF2": 1.02, "r²SCAN+rVV10 with spin–orbit coupling": 1.01}}], "agreement_of_the_methods": "HSE06, r²SCAN+rVV10 and rev-vdW-DF2 agree on the sign of the formation energy from the elements, and span 0.16 eV, or 5% of the largest. HSE06, screened hybrid, r²SCAN+rVV10 and rev-vdW-DF2 agree on its charge at mid-gap. From the vacuum, the 4 functionals' (+1/0) levels span 0.12 eV, or 6% of HSE06's gap. From the vacuum, the 4 functionals' (0/-1) levels span 0.05 eV, or 2% of HSE06's gap.", "states": [{"charge": 1, "method": "HSE06", "net_spin_μB": 0, "structure": "One B lies 1.05 Å inwards and 0.15 Å sideways from a site of Se, with 3 Mo at 2.01, 2.12 and 2.15 Å and 1 S at 2.15 Å.", "Bader_charges_e": ["B -0.28"], "one_electron_levels_in_the_gap_eV": {"HSE06": ["0.53: up, empty, 64% on Mo, 15% on S, 13% on Se, 8% on B", "1.93: up, empty, 76% on Mo, 11% on S, 11% on Se", "0.53: down, empty, 64% on Mo, 15% on S, 13% on Se, 8% on B", "1.93: down, empty, 76% on Mo, 11% on S, 11% on Se"], "r²SCAN+rVV10 with spin–orbit coupling": ["0.15 (×2): empty", "1.44 (×2): empty"]}, "charge_correction_eV": 0.73, "nearest_atoms": ["B 0.00 0.00 -0.47", "Mo 0.04 -1.86 0.29", "Mo -1.60 1.22 0.22", "Mo 1.65 1.20 0.22", "S 0.03 0.16 1.68", "Se 3.15 0.16 -1.51", "Se -3.10 0.16 -1.51", "Se -1.54 -2.61 -1.51", "Se 1.60 -2.62 -1.51", "Se 1.59 2.91 -1.55", "Se -1.54 2.92 -1.56", "Mo -3.17 -1.72 0.15", "Mo 3.22 -1.72 0.16", "S -3.21 0.17 1.67", "S -1.65 -2.71 1.74"], "next_states_found": [{"higher_by_eV": {"HSE06": 0.03}, "net_spin_μB": 2, "structure": "One B lies 1.05 Å inwards and 0.05 Å sideways from a site of Se, with 3 Mo at 2.08 and 2.11 (×2) Å and 1 S at 2.15 Å."}]}, {"charge": 0, "method": "HSE06", "net_spin_μB": 1, "structure": "One B lies 0.97 Å inwards and 0.09 Å sideways from a site of Se, with 3 Mo at 2.05, 2.08 and 2.16 Å and 1 S at 2.24 Å.", "largest_moments_μB": ["Mo 0.43", "Mo 0.16", "Mo 0.15", "Mo 0.05"], "Bader_charges_e": ["B -0.28"], "one_electron_levels_in_the_gap_eV": {"HSE06": ["0.76: down, empty, 65% on Mo, 14% on S, 12% on Se, 9% on B"], "r²SCAN+rVV10 with spin–orbit coupling": ["0.34: empty"]}, "nearest_atoms": ["B 0.00 0.00 -0.54", "Mo 0.10 -1.89 0.25", "Mo -1.59 1.08 0.25", "Mo 1.72 1.04 0.24", "S 0.06 0.06 1.70", "Se 3.21 0.06 -1.51", "Se -3.07 0.08 -1.51", "Se 1.63 2.80 -1.52", "Se -1.49 -2.67 -1.51", "Se -1.52 2.81 -1.53", "Se 1.65 -2.69 -1.52", "Mo -3.14 -1.79 0.16", "Mo 3.27 -1.81 0.16", "Mo 0.05 3.78 0.16"]}, {"charge": -1, "method": "HSE06", "net_spin_μB": 0, "structure": "One B lies 0.89 Å inwards from a site of Se, with 3 Mo at 2.10 Å.", "Bader_charges_e": ["B -0.27"], "one_electron_levels_in_the_gap_eV": {"HSE06": ["0.00: filled, 56% on Mo, 35% on S, 8% on Se", "0.19 (×2): filled, 69% on Mo, 14% on S, 12% on Se, 5% on B"], "r²SCAN+rVV10 with spin–orbit coupling": ["0.02 (×2): filled", "0.13 (×2): filled", "0.22 (×2): filled"]}, "charge_correction_eV": 0.73, "nearest_atoms": ["B 0.00 0.00 -0.63", "Mo 0.00 -1.91 0.24", "Mo -1.65 0.95 0.24", "Mo 1.65 0.95 0.24", "S 0.00 0.00 1.72", "Se -1.57 2.72 -1.51", "Se 1.57 -2.72 -1.52", "Se 3.14 0.00 -1.52", "Se 1.57 2.72 -1.52", "Se -3.14 0.00 -1.51", "Se -1.57 -2.72 -1.51", "Mo 3.22 -1.86 0.16", "Mo 0.00 3.72 0.16", "Mo -3.22 -1.86 0.16"]}], "run_times": ["r²SCAN+rVV10 single point in our DFT code (48 atoms): 18 s on 4 vCPUs (AMD EPYC).", "r²SCAN+rVV10 rough relaxations of the search, up to eight in turn, in our DFT code, 15 runs (48 atoms): 66 to 2,372 s each on 4 vCPUs (AMD EPYC 9755).", "relaxations with a learned potential, and not DFT (48 atoms): 9 s on one shared H100.", "r²SCAN+rVV10 single point in our DFT code, 5 runs (108 atoms): 32 to 160 s each on 16 vCPUs (AMD EPYC, AMD EPYC 9755).", "r²SCAN+rVV10 relaxation in our DFT code, 8 runs (108 atoms): 114 to 288 s each on 16 vCPUs (AMD EPYC 9755, Intel Xeon 6975P-C).", "HSE06 single point in our DFT code (108 atoms): 18 s on one H200.", "HSE06 relaxation in our DFT code, 5 runs (108 atoms): 21 to 44 s each on one H100.", "HSE06 search for a lower electronic state in our DFT code, 3 runs (108 atoms): 41 to 73 s each on one H100.", "r²SCAN+rVV10 search for a lower electronic state in our DFT code, 3 runs (108 atoms): 465 to 846 s each on 16 vCPUs (AMD EPYC 9755).", "screened hybrid single point in our DFT code (108 atoms): 24 s on one H200.", "screened hybrid single point with a search for a lower electronic state in our DFT code, 3 runs (108 atoms): 45 to 95 s each on one H100.", "rev-vdW-DF2 single point in our DFT code (108 atoms): 30 s on 16 vCPUs (AMD EPYC).", "rev-vdW-DF2 relaxation with a search for a lower electronic state in our DFT code, 3 runs (108 atoms): 114 to 365 s each on 16 vCPUs (AMD EPYC 9755).", "r²SCAN+rVV10 spin–orbit single point in our DFT code (108 atoms): 14 s on one H200.", "r²SCAN+rVV10 spin–orbit single point with a search for a lower electronic state in our DFT code, 3 runs (108 atoms): 19 to 41 s each on one H100."]}